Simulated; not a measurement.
{"formula": "Sr2BiV3O11", "space_group": "P-1", "property": "effective masses", "method": {"name": "r²SCAN without spin–orbit coupling or phonons, as the bare bands' conductivity masses, averaged over each edge's carriers at 300 K", "program": "The DFT code and BoltzTraP2 26.3.1"}, "notes": ["A carrier's mass is the harmonic mean over directions.", "The distance to the next band is the least at one k-point, among the states within 0.1 eV of the edge.", "A density-of-states mass gives the effective density of states at 300 K, and can lie under the conductivity mass where a band isn't parabolic.", "Spin–orbit coupling on its heavy atoms can change the masses markedly.", "Values are capped at 50 mₑ. A heavier mass is only rough, and the interpolation's noise can make it far too light.", "Coordinates of k are in the reciprocal axes of the conventional cell."], "caution": "Some of these results are doubtful; see the notes after them.", "structure": {"cell": {"a": 6.984, "b": 7.009, "c": 10.225, "alpha": 98.87, "beta": 95.76, "gamma": 92.54}, "sites": [["Sr", "2i", 0.147, 0.2543, 0.4761], ["Sr", "2i", 0.1583, 0.6079, 0.8646], ["Bi", "2i", 0.3468, 0.076, 0.1406], ["V", "2i", 0.1392, 0.1114, 0.8351], ["V", "2i", 0.3423, 0.7634, 0.5391], ["V", "2i", 0.3683, 0.5769, 0.237], ["O", "2i", 0.0451, 0.0578, 0.2327], ["O", "2i", 0.084, 0.2584, 0.9726], ["O", "2i", 0.1634, 0.4655, 0.2633], ["O", "2i", 0.1861, 0.9139, 0.489], ["O", "2i", 0.2002, 0.2576, 0.7301], ["O", "2i", 0.1998, 0.6041, 0.5986], ["O", "2i", 0.3276, 0.7493, 0.1375], ["O", "2i", 0.3285, 0.9719, 0.8927], ["O", "2i", 0.4686, 0.1264, 0.3506], ["O", "2i", 0.4734, 0.6596, 0.4055], ["O", "2i", 0.4926, 0.4026, 0.1561]], "relaxed_in": "r²SCAN", "starting_structure": "a calculated one from the Materials Project"}, "values": {"electron_mass_mₑ": 4.9, "electron_masses_by_direction_mₑ": {"along b": 1.7, "at 13° from the normal to the ab plane": 36, "at 13° from a": "over 50"}, "electron_density_of_states_mass_mₑ": 7.0, "effective_density_of_conduction_states_at_300_K_per_cm3": 4.6e+20, "conduction_bottom_at": "zone-boundary point k = (0.5, −0.5, 0)", "distance_to_the_next_conduction_band_eV": 0.05, "hole_mass_mₑ": 6.8, "hole_masses_by_direction_mₑ": {"at 8° from b": 2.7, "at 17° from a": 18, "at 16° from the normal to the ab plane": "over 50"}, "hole_density_of_states_mass_mₑ": 5.9, "effective_density_of_valence_states_at_300_K_per_cm3": 3.6e+20, "valence_top_at": "zone-boundary point k = (0, 0.5, −0.5)", "distance_to_the_next_valence_band_eV": 0.1}, "ground_state": {"method": "r²SCAN", "program": "dft", "energy_above_hull_meV_per_atom": 0, "magnetic_order": "none"}, "notes_on_the_results": {"notes": ["Electrons, whose edge lies at the zone-boundary point k = (0.5, −0.5, 0): 1.74 mₑ along b, 36.4 at 13° from the normal to the ab plane and 130 at 13° from a, with a harmonic mean of 4.91. Their density-of-states mass, with all bands and valleys, is 6.96 mₑ. At the edge's own wavevector, the next band lies 0.13 eV higher. Among the states within 0.1 eV of the edge, that vertical distance falls to about 0.05 eV.", "Holes, whose edge lies at the zone-boundary point k = (0, 0.5, −0.5): 2.71 mₑ at 8° from b, 17.6 at 17° from a and 55 at 16° from the normal to the ab plane, with a harmonic mean of 6.76. Their density-of-states mass, with all bands and valleys, is 5.91 mₑ. At the edge's own wavevector, the next band lies 0.17 eV lower. Among the states within 0.1 eV of the edge, that vertical distance falls to about 0.10 eV.", "The remaining notes are on the crystal's structure and ground state.", "Without spin–orbit coupling, a wide gap in r²SCAN of an oxide of Bi is typically within about 10% of the measured edge of absorption."], "on_the_method": {"known_error": "We have no test on bands as narrow as its electrons' and holes', whose masses depend strongly on the functional, and whose real carriers often hop as small polarons."}}, "run_times": {"this_property": ["r²SCAN single point with band energies, 5 runs (34 atoms, 24 k-points): from 14 s (bands at 57 k-points) to 58 s (bands at 320 k-points) on 16 vCPUs (AMD EPYC), summing to 3.2 min.", "BoltzTraP2, band interpolation and Boltzmann transport (34 atoms, 8 bands, 366 irreducible k-points): 7 s on 4 vCPUs (AMD EPYC).", "Together these used 52 vCPU-minutes."]}}